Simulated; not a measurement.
{"formula": "BaCa4", "space_group": "I4/m", "property": "electric field gradients and quadrupole couplings", "method": {"name": "r²SCAN", "program": "dft", "known_error": "In our tests on 74 crystals, 83 quadrupole couplings of various elements lay typically 10% from the measured ones, and within 25% four times in five, though small ones can be far off."}, "notes": ["The gradients are for atoms at rest. Vzz is the tensor's principal value of largest size. A coupling is the size of eQVzz/h, for the isotope's tabulated quadrupole moment Q (Stone, IAEA, INDC(NDS)-0833, 2021)."], "caution": "Some of these results are doubtful; see the notes after them.", "structure": {"cell": {"a": 9.04, "c": 5.784}, "sites": [["Ba", "2a", 0, 0, 0], ["Ca", "8h", 0.1956, 0.4064, 0]], "relaxed_in": "r²SCAN", "starting_structure": "a calculated one from the Alexandria database"}, "values": {"sites": {"Ba": {"Vzz_1e21_V_per_m2": -1.74, "asymmetry": 0.0, "Vzz_axis": "along c", "isotope": "137Ba", "quadrupole_coupling_size_MHz": 9.96, "highest_NQR_line_MHz": 4.98}, "Ca": {"Vzz_1e21_V_per_m2": -0.6, "asymmetry": 0.65, "isotope": "43Ca", "quadrupole_coupling_size_MHz": 0.592, "highest_NQR_line_MHz": 0.121}}}, "ground_state": {"method": "r²SCAN", "program": "dft", "energy_above_hull_meV_per_atom": 31, "magnetic_order": "none"}, "notes_on_the_results": {"notes": ["At Ca, a coarser mesh of k-points may change the gradient by up to a quarter, or by 0.04 × 10²¹ V/m² where it is small.", "The remaining notes are on the crystal's structure and ground state.", "Another structure of this formula, one built by analogy with a form of BaSr₄, in space group R-3m, lies 9 meV per atom below the crystal."]}, "run_times": {"this_property": ["r²SCAN single point with electric field gradients (5 atoms, 2,048 k-points): 10 s on 16 vCPUs (AMD EPYC).", "r²SCAN single point with electric field gradients (5 atoms, 864 k-points): 17 s on 4 vCPUs (AMD EPYC).", "Together these used 3.8 vCPU-minutes."]}}